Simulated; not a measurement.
{"material": "amorphous Ga₀.₈Zn₀.₂O₁.₄ on GaN", "family": "amorphous insulators on GaN and silicon carbide", "design": {"channel": "GaN", "host": "Ga", "guest": "Zn", "share": 0.2, "nitrogen": 0}, "what": "one periodic stack of amorphous Ga₀.₈Zn₀.₂O₁.₄ and GaN(0001), with two interfaces", "formula": "Ga164Zn11H18N120O86", "method": "Quenched from the melt with the learned potential PET-MAD, and partly relaxed in r²SCAN with the channel's inner planes held. The barriers use this stack's line-up, HSE06 edges for the channel, and dielectric-dependent PBE0 edges for the vibrating glass. The channel is two mirrored halves, whose backs are capped with hydrogen and face each other across a gap.", "check_against_measurements": {"summary": "Barriers for holes were compared with 18 photoemission values from three groups, mostly of simple oxides on GaN. A change of insulator within one group's values was 0.63 eV off, against 1.03 eV for predicting no change, but among the metal oxides alone it was hardly better than predicting no change. Barriers for electrons failed the same check (1.6 eV off, no better than no change), and oxynitrides, the interface's own dipole and the other properties are unchecked.", "properties": {"barrier for holes": {"bar": "missed, with an error in a change of 0.63 eV, where 0.5 was allowed and predicting no change gives 1.03", "least_change_taken_as_resolved": "0.65 eV"}}, "failed": {"barrier for electrons": "an error in a change of 1.63 eV, against a bar of 0.50 and 1.60 for predicting no change"}}, "known_limit": "Against 12 measured cases on GaN and SiC, ten of this method's conduction edges were within about 0.8 eV, as often high as low. MgO's was about 3 eV too low, and that of an oxide of Al and Ti 1.5 eV too high. So a change in the barrier for electrons between insulators was no better than predicting none.", "caveats": ["By our own rule, a cell is partly crystallised if its cations' strongest Bragg peak is over half a perfect crystal's. Glassy ones have 0.15 to 0.4 of it, and some lie between.", "The hybrid's gaps of these glasses can miss those of real films by about 2 eV either way. Silica's is 9.9 eV against a measured 8.9 (Afanas'ev and Stesmans, 2000), and MgO's barriers on GaN are 2.3 eV for holes and 0.1 for electrons, against a measured 1.2 and 2.8 (Supardan and colleagues, 2019)."], "against_photoemission": "This very pair wasn't compared. In the check's Ga₂O₃ on GaN, the insulator's conduction edge over the channel's valence edge is 0.38 eV below one group's measured value, and the barrier for holes is within 0.1 eV of one group's measured value. This design may miss by another amount.", "quench_ps": 13.8, "partly_crystallised": false, "strongest_bragg_peak_of_the_cations": 0.245, "barriers_ev": {"electrons": -0.148, "holes": 1.634}, "r2scan_gap_at_one_k_point_ev": 1.975, "largest_force_left_ev_angstrom": 0.05, "structure_from_learned_potential": {"lattice_angstrom": [[9.567, 5.524, 0.0], [-9.567, 5.524, 0.0], [0.0, 0.0, 48.392]], "sites_fractional": [["Ga", 0.9998, 0.5015, 0.5787], ["Ga", 0.1686, 0.8292, 0.5802], ["Ga", 0.0041, 0.0006, 0.5799], ["Ga", 0.1664, 0.3333, 0.5761], ["Ga", 0.3343, 0.6646, 0.5802], ["Ga", 0.3325, 0.1671, 0.5784], ["Ga", 0.4972, 0.4957, 0.5795], ["Ga", 0.6725, 0.8334, 0.5811], ["Ga", 0.5087, 0.0002, 0.5808], ["Ga", 0.6634, 0.3315, 0.5816], ["Ga", 0.8383, 0.6655, 0.578], ["Ga", 0.8356, 0.166, 0.578], ["N", 0.1686, 0.6646, 0.5658], ["N", 0.3388, 0.9988, 0.5681], ["N", 0.1653, 0.1653, 0.5649], ["N", 0.3353, 0.5012, 0.5656], ["N", 0.5054, 0.8338, 0.5675], ["N", 0.5008, 0.3315, 0.5658], ["N", 0.6675, 0.6652, 0.5674], ["N", 0.8363, 0.9994, 0.5662], ["N", 0.6681, 0.1681, 0.5671], ["N", 0.8296, 0.4945, 0.5663], ["N", 0.0048, 0.8336, 0.566], ["N", 0.9985, 0.3339, 0.5655], ["Ga", 0.1671, 0.6665, 0.526], ["Ga", 0.3342, 0.9995, 0.5269], ["Ga", 0.1661, 0.1658, 0.5254], ["Ga", 0.3343, 0.5011, 0.5257], ["Ga", 0.5011, 0.8336, 0.5268], ["Ga", 0.5006, 0.3333, 0.5261], ["Ga", 0.6665, 0.6667, 0.5266], ["Ga", 0.8338, 0.9995, 0.5262], ["Ga", 0.6664, 0.1673, 0.5264], ["Ga", 0.8322, 0.4985, 0.5261], ["Ga", 0.0011, 0.8337, 0.526], ["Ga", 0.9995, 0.3336, 0.5255], ["N", 0.0, 0.5, 0.5129], ["N", 0.1667, 0.8333, 0.5129], ["N", 0.0, 0.0, 0.5129], ["N", 0.1667, 0.3333, 0.5129], ["N", 0.3333, 0.6667, 0.5129], ["N", 0.3333, 0.1667, 0.5129], ["N", 0.5, 0.5, 0.5129], ["N", 0.6667, 0.8333, 0.5129], ["N", 0.5, 0.0, 0.5129], ["N", 0.6667, 0.3333, 0.5129], ["N", 0.8333, 0.6667, 0.5129], ["N", 0.8333, 0.1667, 0.5129], ["Ga", 0.0, 0.5, 0.4725], ["Ga", 0.1667, 0.8333, 0.4725], ["Ga", 0.0, 0.0, 0.4725], ["Ga", 0.1667, 0.3333, 0.4725], ["Ga", 0.3333, 0.6667, 0.4725], ["Ga", 0.3333, 0.1667, 0.4725], ["Ga", 0.5, 0.5, 0.4725], ["Ga", 0.6667, 0.8333, 0.4725], ["Ga", 0.5, 0.0, 0.4725], ["Ga", 0.6667, 0.3333, 0.4725], ["Ga", 0.8333, 0.6667, 0.4725], ["Ga", 0.8333, 0.1667, 0.4725], ["N", 0.1667, 0.6667, 0.4592], ["N", 0.3333, 1.0, 0.4592], ["N", 0.1667, 0.1667, 0.4592], ["N", 0.3333, 0.5, 0.4592], ["N", 0.5, 0.8333, 0.4592], ["N", 0.5, 0.3333, 0.4592], ["N", 0.6667, 0.6667, 0.4592], ["N", 0.8333, 1.0, 0.4592], ["N", 0.6667, 0.1667, 0.4592], ["N", 0.8333, 0.5, 0.4592], ["N", 0.0, 0.8333, 0.4592], ["N", 1.0, 0.3333, 0.4592], ["Ga", 0.1667, 0.6667, 0.4188], ["Ga", 0.3333, 1.0, 0.4188], ["Ga", 0.1667, 0.1667, 0.4188], ["Ga", 0.3333, 0.5, 0.4188], ["Ga", 0.5, 0.8333, 0.4188], ["Ga", 0.5, 0.3333, 0.4188], ["Ga", 0.6667, 0.6667, 0.4188], ["Ga", 0.8333, 1.0, 0.4188], ["Ga", 0.6667, 0.1667, 0.4188], ["Ga", 0.8333, 0.5, 0.4188], ["Ga", 0.0, 0.8333, 0.4188], ["Ga", 1.0, 0.3333, 0.4188], ["N", 0.0, 0.5, 0.4056], ["N", 0.1667, 0.8333, 0.4056], ["N", 0.0, 0.0, 0.4056], ["N", 0.1667, 0.3333, 0.4056], ["N", 0.3333, 0.6667, 0.4056], ["N", 0.3333, 0.1667, 0.4056], ["N", 0.5, 0.5, 0.4056], ["N", 0.6667, 0.8333, 0.4056], ["N", 0.5, 0.0, 0.4056], ["N", 0.6667, 0.3333, 0.4056], ["N", 0.8333, 0.6667, 0.4056], ["N", 0.8333, 0.1667, 0.4056], ["Ga", 0.0, 0.5, 0.3651], ["Ga", 0.1667, 0.8333, 0.3651], ["Ga", 0.0, 0.0, 0.3651], ["Ga", 0.1667, 0.3333, 0.3651], ["Ga", 0.3333, 0.6667, 0.3651], ["Ga", 0.3333, 0.1667, 0.3651], ["Ga", 0.5, 0.5, 0.3651], ["Ga", 0.6667, 0.8333, 0.3651], ["Ga", 0.5, 0.0, 0.3651], ["Ga", 0.6667, 0.3333, 0.3651], ["Ga", 0.8333, 0.6667, 0.3651], ["Ga", 0.8333, 0.1667, 0.3651], ["N", 0.1667, 0.6667, 0.3519], ["N", 0.3333, 1.0, 0.3519], ["N", 0.1667, 0.1667, 0.3519], ["N", 0.3333, 0.5, 0.3519], ["N", 0.5, 0.8333, 0.3519], ["N", 0.5, 0.3333, 0.3519], ["N", 0.6667, 0.6667, 0.3519], ["N", 0.8333, 1.0, 0.3519], ["N", 0.6667, 0.1667, 0.3519], ["N", 0.8333, 0.5, 0.3519], ["N", 0.0, 0.8333, 0.3519], ["N", 1.0, 0.3333, 0.3519], ["H", 0.3333, 1.0, 0.3308], ["H", 0.1667, 0.1667, 0.3308], ["H", 0.3333, 0.5, 0.3308], ["H", 0.5, 0.8333, 0.3308], ["H", 0.6667, 0.6667, 0.3308], ["H", 0.6667, 0.1667, 0.3308], ["H", 0.8333, 0.5, 0.3308], ["H", 0.0, 0.8333, 0.3308], ["H", 1.0, 0.3333, 0.3308], ["Ga", 0.9983, 0.4958, 0.0018], ["Ga", 0.1628, 0.8292, 0.0013], ["Ga", 0.9951, 0.9973, 0.9994], ["Ga", 0.1658, 0.3341, 0.0017], ["Ga", 0.331, 0.663, 0.0012], ["Ga", 0.3225, 0.1656, 0.9965], ["Ga", 0.5033, 0.5034, 0.9996], ["Ga", 0.6676, 0.8349, 0.9997], ["Ga", 0.489, 0.9977, 0.9984], ["Ga", 0.6626, 0.3271, 0.9988], ["Ga", 0.8336, 0.6597, 0.9977], ["Ga", 0.8306, 0.1654, 0.0028], ["N", 0.1648, 0.6639, 0.0144], ["N", 0.326, 0.0014, 0.0128], ["N", 0.1607, 0.1636, 0.0132], ["N", 0.336, 0.5, 0.0142], ["N", 0.4979, 0.8336, 0.0121], ["N", 0.4949, 0.33, 0.0108], ["N", 0.6713, 0.668, 0.0125], ["N", 0.8315, 0.9976, 0.0143], ["N", 0.6584, 0.1614, 0.0135], ["N", 0.8287, 0.4944, 0.0132], ["N", 0.9948, 0.8292, 0.0124], ["N", 0.9993, 0.3323, 0.0147], ["Ga", 0.1667, 0.6665, 0.0541], ["Ga", 0.3329, 0.0011, 0.053], ["Ga", 0.1663, 0.1657, 0.0533], ["Ga", 0.3342, 0.5002, 0.0539], ["Ga", 0.5003, 0.8342, 0.053], ["Ga", 0.4988, 0.3322, 0.0523], ["Ga", 0.6679, 0.667, 0.053], ["Ga", 0.8335, 0.9993, 0.054], ["Ga", 0.6649, 0.166, 0.0535], ["Ga", 0.8322, 0.4994, 0.0534], ["Ga", 0.9987, 0.8326, 0.0531], ["Ga", 0.0003, 0.3334, 0.0544], ["N", 0.0, 0.5, 0.0669], ["N", 0.1667, 0.8333, 0.0669], ["N", 0.0, 0.0, 0.0669], ["N", 0.1667, 0.3333, 0.0669], ["N", 0.3333, 0.6667, 0.0669], ["N", 0.3333, 0.1667, 0.0669], ["N", 0.5, 0.5, 0.0669], ["N", 0.6667, 0.8333, 0.0669], ["N", 0.5, 0.0, 0.0669], ["N", 0.6667, 0.3333, 0.0669], ["N", 0.8333, 0.6667, 0.0669], ["N", 0.8333, 0.1667, 0.0669], ["Ga", 0.0, 0.5, 0.1073], ["Ga", 0.1667, 0.8333, 0.1073], ["Ga", 0.0, 0.0, 0.1073], ["Ga", 0.1667, 0.3333, 0.1073], ["Ga", 0.3333, 0.6667, 0.1073], ["Ga", 0.3333, 0.1667, 0.1073], ["Ga", 0.5, 0.5, 0.1073], ["Ga", 0.6667, 0.8333, 0.1073], ["Ga", 0.5, 0.0, 0.1073], ["Ga", 0.6667, 0.3333, 0.1073], ["Ga", 0.8333, 0.6667, 0.1073], ["Ga", 0.8333, 0.1667, 0.1073], ["N", 0.1667, 0.6667, 0.1206], ["N", 0.3333, 1.0, 0.1206], ["N", 0.1667, 0.1667, 0.1206], ["N", 0.3333, 0.5, 0.1206], ["N", 0.5, 0.8333, 0.1206], ["N", 0.5, 0.3333, 0.1206], ["N", 0.6667, 0.6667, 0.1206], ["N", 0.8333, 1.0, 0.1206], ["N", 0.6667, 0.1667, 0.1206], ["N", 0.8333, 0.5, 0.1206], ["N", 0.0, 0.8333, 0.1206], ["N", 1.0, 0.3333, 0.1206], ["Ga", 0.1667, 0.6667, 0.161], ["Ga", 0.3333, 1.0, 0.161], ["Ga", 0.1667, 0.1667, 0.161], ["Ga", 0.3333, 0.5, 0.161], ["Ga", 0.5, 0.8333, 0.161], ["Ga", 0.5, 0.3333, 0.161], ["Ga", 0.6667, 0.6667, 0.161], ["Ga", 0.8333, 1.0, 0.161], ["Ga", 0.6667, 0.1667, 0.161], ["Ga", 0.8333, 0.5, 0.161], ["Ga", 0.0, 0.8333, 0.161], ["Ga", 1.0, 0.3333, 0.161], ["N", 0.0, 0.5, 0.1742], ["N", 0.1667, 0.8333, 0.1742], ["N", 0.0, 0.0, 0.1742], ["N", 0.1667, 0.3333, 0.1742], ["N", 0.3333, 0.6667, 0.1742], ["N", 0.3333, 0.1667, 0.1742], ["N", 0.5, 0.5, 0.1742], ["N", 0.6667, 0.8333, 0.1742], ["N", 0.5, 0.0, 0.1742], ["N", 0.6667, 0.3333, 0.1742], ["N", 0.8333, 0.6667, 0.1742], ["N", 0.8333, 0.1667, 0.1742], ["Ga", 0.0, 0.5, 0.2147], ["Ga", 0.1667, 0.8333, 0.2147], ["Ga", 0.0, 0.0, 0.2147], ["Ga", 0.1667, 0.3333, 0.2147], ["Ga", 0.3333, 0.6667, 0.2147], ["Ga", 0.3333, 0.1667, 0.2147], ["Ga", 0.5, 0.5, 0.2147], ["Ga", 0.6667, 0.8333, 0.2147], ["Ga", 0.5, 0.0, 0.2147], ["Ga", 0.6667, 0.3333, 0.2147], ["Ga", 0.8333, 0.6667, 0.2147], ["Ga", 0.8333, 0.1667, 0.2147], ["N", 0.1667, 0.6667, 0.2279], ["N", 0.3333, 1.0, 0.2279], ["N", 0.1667, 0.1667, 0.2279], ["N", 0.3333, 0.5, 0.2279], ["N", 0.5, 0.8333, 0.2279], ["N", 0.5, 0.3333, 0.2279], ["N", 0.6667, 0.6667, 0.2279], ["N", 0.8333, 1.0, 0.2279], ["N", 0.6667, 0.1667, 0.2279], ["N", 0.8333, 0.5, 0.2279], ["N", 0.0, 0.8333, 0.2279], ["N", 1.0, 0.3333, 0.2279], ["H", 0.3333, 1.0, 0.249], ["H", 0.1667, 0.1667, 0.249], ["H", 0.3333, 0.5, 0.249], ["H", 0.5, 0.8333, 0.249], ["H", 0.6667, 0.6667, 0.249], ["H", 0.6667, 0.1667, 0.249], ["H", 0.8333, 0.5, 0.249], ["H", 0.0, 0.8333, 0.249], ["H", 1.0, 0.3333, 0.249], ["O", 0.2776, 0.1495, 0.9582], ["O", 0.6032, 0.581, 0.871], ["Ga", 0.1102, 0.8874, 0.7841], ["O", 0.0047, 0.5009, 0.9633], ["O", 0.8559, 0.3904, 0.9111], ["O", 0.1307, 0.7755, 0.758], ["O", 0.8935, 0.5472, 0.6693], ["O", 0.9331, 0.7661, 0.7156], ["Ga", 0.9003, 0.4767, 0.8759], ["O", 0.6623, 0.045, 0.724], ["O", 0.5539, 0.0182, 0.6214], ["Ga", 0.519, 0.6055, 0.8411], ["Zn", 0.4883, 0.9447, 0.7442], ["Ga", 0.5326, 0.4005, 0.7221], ["O", 0.3399, 0.5579, 0.855], ["Ga", 0.0281, 0.667, 0.6403], ["Ga", 0.014, 0.0505, 0.7467], ["O", 0.4349, 0.1403, 0.8345], ["Ga", 0.6264, 0.7, 0.9381], ["O", 0.0837, 0.9151, 0.8204], ["O", 0.6584, 0.3325, 0.733], ["O", 0.2227, 0.548, 0.768], ["O", 0.466, 0.6468, 0.9188], ["Ga", 0.4857, 0.6601, 0.7323], ["O", 0.7119, 0.5642, 0.77], ["O", 0.9943, 0.4945, 0.6169], ["Ga", 0.527, 0.4894, 0.7813], ["Ga", 0.3197, 0.6101, 0.6511], ["Ga", 0.3539, 0.1404, 0.7548], ["O", 0.4293, 0.3323, 0.7584], ["Ga", 0.1637, 0.6572, 0.9484], ["O", 0.5153, 0.541, 0.9621], ["Ga", 0.7287, 0.9439, 0.707], ["Ga", 0.5366, 0.1669, 0.6413], ["O", 0.6364, 0.3267, 0.6204], ["O", 0.1538, 0.6177, 0.663], ["O", 0.922, 0.4692, 0.7685], ["Zn", 0.2867, 0.9887, 0.9442], ["O", 0.4636, 0.0157, 0.961], ["Ga", 0.1182, 0.8602, 0.7246], ["Ga", 0.4918, 0.0705, 0.8031], ["O", 0.6769, 0.79, 0.7295], ["O", 0.9252, 0.2997, 0.8142], ["O", 0.6882, 0.5694, 0.7144], ["O", 0.4408, 0.0788, 0.7321], ["O", 0.1419, 0.6444, 0.9119], ["O", 0.8464, 0.175, 0.6169], ["O", 0.8509, 0.6588, 0.6159], ["O", 0.2394, 0.8789, 0.6983], ["Ga", 0.7786, 0.2294, 0.8386], ["O", 0.5438, 0.7435, 0.8177], ["O", 0.3505, 0.0327, 0.6514], ["O", 0.9802, 0.9914, 0.9608], ["O", 0.3138, 0.0274, 0.7857], ["O", 0.3579, 0.6931, 0.6172], ["O", 0.6898, 0.8528, 0.9614], ["O", 0.631, 0.0624, 0.827], ["Ga", 0.9819, 0.1868, 0.8001], ["O", 0.921, 0.6543, 0.8806], ["O", 0.3072, 0.6395, 0.9631], ["O", 0.2722, 0.7237, 0.8141], ["O", 0.7172, 0.8605, 0.6191], ["Ga", 0.9969, 0.4749, 0.6871], ["Ga", 0.8417, 0.4703, 0.946], ["O", 0.8302, 0.8545, 0.8557], ["O", 0.1363, 0.2938, 0.7122], ["O", 0.0644, 0.5039, 0.8585], ["O", 0.9181, 0.0424, 0.7155], ["Ga", 0.7934, 0.7147, 0.7433], ["O", 0.3978, 0.7604, 0.728], ["O", 0.5119, 0.9181, 0.7838], ["O", 0.1752, 0.0439, 0.7378], ["O", 0.842, 0.9949, 0.8045], ["Zn", 0.0619, 0.3298, 0.8494], ["Ga", 0.9609, 0.2044, 0.6947], ["Ga", 0.787, 0.7171, 0.8806], ["Zn", 0.4012, 0.5097, 0.8901], ["O", 0.4011, 0.4827, 0.7198], ["O", 0.7871, 0.7667, 0.9169], ["Ga", 0.3443, 0.5054, 0.9451], ["Zn", 0.3902, 0.0815, 0.6926], ["O", 0.4789, 0.4702, 0.617], ["Ga", 0.1141, 0.7715, 0.8938], ["O", 0.7835, 0.0271, 0.6718], ["O", 0.4847, 0.6241, 0.7707], ["O", 0.2331, 0.8166, 0.8636], ["O", 0.1915, 0.3515, 0.9644], ["Ga", 0.0884, 0.5861, 0.7548], ["O", 0.4129, 0.2725, 0.6971], ["O", 0.0085, 0.9845, 0.6177], ["O", 0.1735, 0.8097, 0.6178], ["O", 0.1612, 0.3475, 0.614], ["O", 0.1123, 0.5882, 0.7159], ["O", 0.8467, 0.6375, 0.9588], ["O", 0.1325, 0.9161, 0.9148], ["Ga", 0.8741, 0.2218, 0.9068], ["O", 0.6835, 0.3239, 0.9605], ["O", 0.8788, 0.3084, 0.7079], ["O", 0.6174, 0.2749, 0.7942], ["Ga", 0.8376, 0.0258, 0.9451], ["Ga", 0.7419, 0.4041, 0.7667], ["O", 0.1948, 0.1864, 0.6606], ["Ga", 0.3777, 0.6913, 0.7903], ["O", 0.4149, 0.7799, 0.6702], ["Ga", 0.3012, 0.3262, 0.6326], ["O", 0.7209, 0.0632, 0.9189], ["O", 0.8808, 0.2359, 0.8693], ["Ga", 0.8237, 0.6487, 0.6869], ["O", 0.1583, 0.81, 0.9633], ["Ga", 0.6857, 0.2125, 0.7106], ["Ga", 0.7176, 0.0114, 0.6364], ["O", 0.5185, 0.4571, 0.819], ["Ga", 0.1662, 0.2129, 0.9389], ["O", 0.5959, 0.1755, 0.6769], ["Ga", 0.171, 0.0217, 0.642], ["O", 0.2911, 0.3664, 0.9164], ["Zn", 0.3551, 0.861, 0.6383], ["O", 0.0737, 0.2088, 0.7678], ["O", 0.3041, 0.1727, 0.6152], ["O", 0.9441, 0.8759, 0.7653], ["Ga", 0.9597, 0.9744, 0.8332], ["O", 0.0732, 0.1716, 0.8323], ["Zn", 0.2592, 0.9695, 0.8409], ["Ga", 0.2826, 0.3272, 0.6899], ["O", 0.9937, 0.1597, 0.9211], ["Zn", 0.2086, 0.3942, 0.7463], ["Zn", 0.9663, 0.8272, 0.9399], ["Ga", 0.6549, 0.9271, 0.8091], ["Ga", 0.2769, 0.7349, 0.6978], ["O", 0.0235, 0.8378, 0.6566], ["Zn", 0.6476, 0.1339, 0.9474], ["Ga", 0.0023, 0.3393, 0.6293], ["O", 0.7365, 0.3677, 0.8498], ["O", 0.8249, 0.1606, 0.9658], ["Zn", 0.6585, 0.5181, 0.6337], ["O", 0.0173, 0.3361, 0.666], ["Ga", 0.2364, 0.6571, 0.8493], ["Ga", 0.8653, 0.8197, 0.6356], ["O", 0.333, 0.4599, 0.6613], ["O", 0.7289, 0.6818, 0.6596], ["Ga", 0.5747, 0.3276, 0.8296]]}, "structure_after_r2scan": {"lattice_angstrom": [[9.567, 5.524, 0.0], [-9.567, 5.524, 0.0], [0.0, 0.0, 48.392]], "sites_fractional": [["Ga", 0.002, 0.5033, 0.5791], ["Ga", 0.1708, 0.8311, 0.5804], ["Ga", 0.006, 0.0024, 0.5802], ["Ga", 0.1687, 0.3352, 0.5766], ["Ga", 0.337, 0.6669, 0.5805], ["Ga", 0.3339, 0.1684, 0.5787], ["Ga", 0.4994, 0.4972, 0.5797], ["Ga", 0.6746, 0.8347, 0.581], ["Ga", 0.5108, 0.0021, 0.5809], ["Ga", 0.6652, 0.3332, 0.5816], ["Ga", 0.8403, 0.6671, 0.5781], ["Ga", 0.8378, 0.168, 0.5784], ["N", 0.1706, 0.6663, 0.5662], ["N", 0.3406, 0.0005, 0.5683], ["N", 0.167, 0.1672, 0.5652], ["N", 0.3374, 0.5029, 0.5659], ["N", 0.5076, 0.8358, 0.5676], ["N", 0.5023, 0.3327, 0.566], ["N", 0.6694, 0.6664, 0.5675], ["N", 0.8384, 0.0014, 0.5664], ["N", 0.6704, 0.1699, 0.5673], ["N", 0.8319, 0.4962, 0.5665], ["N", 0.0067, 0.8355, 0.5662], ["N", 0.0009, 0.3359, 0.5658], ["Ga", 0.1673, 0.6667, 0.5262], ["Ga", 0.3344, 0.9997, 0.5269], ["Ga", 0.1661, 0.166, 0.5255], ["Ga", 0.3345, 0.5012, 0.5259], ["Ga", 0.5013, 0.8339, 0.5268], ["Ga", 0.5007, 0.3335, 0.5261], ["Ga", 0.6667, 0.6668, 0.5266], ["Ga", 0.8342, 0.9999, 0.5263], ["Ga", 0.6667, 0.1675, 0.5265], ["Ga", 0.8325, 0.4987, 0.5262], ["Ga", 0.0014, 0.8341, 0.5261], ["Ga", 0.9998, 0.3339, 0.5257], ["N", 0.0, 0.5, 0.5129], ["N", 0.1667, 0.8333, 0.5129], ["N", 0.0, 0.0, 0.5129], ["N", 0.1667, 0.3333, 0.5129], ["N", 0.3333, 0.6667, 0.5129], ["N", 0.3333, 0.1667, 0.5129], ["N", 0.5, 0.5, 0.5129], ["N", 0.6667, 0.8333, 0.5129], ["N", 0.5, 0.0, 0.5129], ["N", 0.6667, 0.3333, 0.5129], ["N", 0.8333, 0.6667, 0.5129], ["N", 0.8333, 0.1667, 0.5129], ["Ga", 0.0, 0.5, 0.4725], ["Ga", 0.1667, 0.8333, 0.4725], ["Ga", 0.0, 0.0, 0.4725], ["Ga", 0.1667, 0.3333, 0.4725], ["Ga", 0.3333, 0.6667, 0.4725], ["Ga", 0.3333, 0.1667, 0.4725], ["Ga", 0.5, 0.5, 0.4725], ["Ga", 0.6667, 0.8333, 0.4725], ["Ga", 0.5, 0.0, 0.4725], ["Ga", 0.6667, 0.3333, 0.4725], ["Ga", 0.8333, 0.6667, 0.4725], ["Ga", 0.8333, 0.1667, 0.4725], ["N", 0.1667, 0.6667, 0.4592], ["N", 0.3333, 1.0, 0.4592], ["N", 0.1667, 0.1667, 0.4592], ["N", 0.3333, 0.5, 0.4592], ["N", 0.5, 0.8333, 0.4592], ["N", 0.5, 0.3333, 0.4592], ["N", 0.6667, 0.6667, 0.4592], ["N", 0.8333, 1.0, 0.4592], ["N", 0.6667, 0.1667, 0.4592], ["N", 0.8333, 0.5, 0.4592], ["N", 0.0, 0.8333, 0.4592], ["N", 1.0, 0.3333, 0.4592], ["Ga", 0.1667, 0.6667, 0.4188], ["Ga", 0.3333, 1.0, 0.4188], ["Ga", 0.1667, 0.1667, 0.4188], ["Ga", 0.3333, 0.5, 0.4188], ["Ga", 0.5, 0.8333, 0.4188], ["Ga", 0.5, 0.3333, 0.4188], ["Ga", 0.6667, 0.6667, 0.4188], ["Ga", 0.8333, 1.0, 0.4188], ["Ga", 0.6667, 0.1667, 0.4188], ["Ga", 0.8333, 0.5, 0.4188], ["Ga", 0.0, 0.8333, 0.4188], ["Ga", 1.0, 0.3333, 0.4188], ["N", 0.0, 0.5, 0.4056], ["N", 0.1667, 0.8333, 0.4056], ["N", 0.0, 0.0, 0.4056], ["N", 0.1667, 0.3333, 0.4056], ["N", 0.3333, 0.6667, 0.4056], ["N", 0.3333, 0.1667, 0.4056], ["N", 0.5, 0.5, 0.4056], ["N", 0.6667, 0.8333, 0.4056], ["N", 0.5, 0.0, 0.4056], ["N", 0.6667, 0.3333, 0.4056], ["N", 0.8333, 0.6667, 0.4056], ["N", 0.8333, 0.1667, 0.4056], ["Ga", 0.0, 0.5, 0.3651], ["Ga", 0.1667, 0.8333, 0.3651], ["Ga", 0.0, 0.0, 0.3651], ["Ga", 0.1667, 0.3333, 0.3651], ["Ga", 0.3333, 0.6667, 0.3651], ["Ga", 0.3333, 0.1667, 0.3651], ["Ga", 0.5, 0.5, 0.3651], ["Ga", 0.6667, 0.8333, 0.3651], ["Ga", 0.5, 0.0, 0.3651], ["Ga", 0.6667, 0.3333, 0.3651], ["Ga", 0.8333, 0.6667, 0.3651], ["Ga", 0.8333, 0.1667, 0.3651], ["N", 0.1667, 0.6667, 0.3519], ["N", 0.3333, 1.0, 0.3519], ["N", 0.1667, 0.1667, 0.3519], ["N", 0.3333, 0.5, 0.3519], ["N", 0.5, 0.8333, 0.3519], ["N", 0.5, 0.3333, 0.3519], ["N", 0.6667, 0.6667, 0.3519], ["N", 0.8333, 1.0, 0.3519], ["N", 0.6667, 0.1667, 0.3519], ["N", 0.8333, 0.5, 0.3519], ["N", 0.0, 0.8333, 0.3519], ["N", 1.0, 0.3333, 0.3519], ["H", 0.3333, 1.0, 0.3308], ["H", 0.1667, 0.1667, 0.3308], ["H", 0.3333, 0.5, 0.3308], ["H", 0.5, 0.8333, 0.3308], ["H", 0.6667, 0.6667, 0.3308], ["H", 0.6667, 0.1667, 0.3308], ["H", 0.8333, 0.5, 0.3308], ["H", 0.0, 0.8333, 0.3308], ["H", 1.0, 0.3333, 0.3308], ["Ga", 0.9978, 0.497, 0.0019], ["Ga", 0.1628, 0.8304, 0.0017], ["Ga", 0.9944, 0.9985, 0.9997], ["Ga", 0.1656, 0.3352, 0.0019], ["Ga", 0.3305, 0.6643, 0.0013], ["Ga", 0.322, 0.1666, 0.9968], ["Ga", 0.5027, 0.505, 0.9997], ["Ga", 0.6669, 0.8366, 0.9999], ["Ga", 0.4889, 0.9998, 0.9985], ["Ga", 0.6624, 0.3288, 0.999], ["Ga", 0.8332, 0.6612, 0.9979], ["Ga", 0.8301, 0.1666, 0.0029], ["N", 0.1644, 0.6648, 0.0145], ["N", 0.3258, 0.0028, 0.0129], ["N", 0.1604, 0.1647, 0.0133], ["N", 0.3357, 0.5013, 0.0142], ["N", 0.4973, 0.8351, 0.0121], ["N", 0.4946, 0.3315, 0.0108], ["N", 0.671, 0.6697, 0.0124], ["N", 0.831, 0.9988, 0.0144], ["N", 0.6583, 0.1631, 0.0136], ["N", 0.8287, 0.4959, 0.0132], ["N", 0.9947, 0.8306, 0.0125], ["N", 0.999, 0.3335, 0.0146], ["Ga", 0.1666, 0.6665, 0.0543], ["Ga", 0.3329, 0.0013, 0.0532], ["Ga", 0.1662, 0.1659, 0.0534], ["Ga", 0.3341, 0.5003, 0.054], ["Ga", 0.5001, 0.8344, 0.053], ["Ga", 0.4987, 0.3324, 0.0524], ["Ga", 0.668, 0.6673, 0.053], ["Ga", 0.8334, 0.9995, 0.054], ["Ga", 0.6647, 0.1662, 0.0535], ["Ga", 0.8322, 0.4996, 0.0535], ["Ga", 0.9985, 0.8328, 0.0531], ["Ga", 0.0003, 0.3335, 0.0544], ["N", 0.0, 0.5, 0.0669], ["N", 0.1667, 0.8333, 0.0669], ["N", 0.0, 0.0, 0.0669], ["N", 0.1667, 0.3333, 0.0669], ["N", 0.3333, 0.6667, 0.0669], ["N", 0.3333, 0.1667, 0.0669], ["N", 0.5, 0.5, 0.0669], ["N", 0.6667, 0.8333, 0.0669], ["N", 0.5, 0.0, 0.0669], ["N", 0.6667, 0.3333, 0.0669], ["N", 0.8333, 0.6667, 0.0669], ["N", 0.8333, 0.1667, 0.0669], ["Ga", 0.0, 0.5, 0.1073], ["Ga", 0.1667, 0.8333, 0.1073], ["Ga", 0.0, 0.0, 0.1073], ["Ga", 0.1667, 0.3333, 0.1073], ["Ga", 0.3333, 0.6667, 0.1073], ["Ga", 0.3333, 0.1667, 0.1073], ["Ga", 0.5, 0.5, 0.1073], ["Ga", 0.6667, 0.8333, 0.1073], ["Ga", 0.5, 0.0, 0.1073], ["Ga", 0.6667, 0.3333, 0.1073], ["Ga", 0.8333, 0.6667, 0.1073], ["Ga", 0.8333, 0.1667, 0.1073], ["N", 0.1667, 0.6667, 0.1206], ["N", 0.3333, 1.0, 0.1206], ["N", 0.1667, 0.1667, 0.1206], ["N", 0.3333, 0.5, 0.1206], ["N", 0.5, 0.8333, 0.1206], ["N", 0.5, 0.3333, 0.1206], ["N", 0.6667, 0.6667, 0.1206], ["N", 0.8333, 1.0, 0.1206], ["N", 0.6667, 0.1667, 0.1206], ["N", 0.8333, 0.5, 0.1206], ["N", 0.0, 0.8333, 0.1206], ["N", 1.0, 0.3333, 0.1206], ["Ga", 0.1667, 0.6667, 0.161], ["Ga", 0.3333, 1.0, 0.161], ["Ga", 0.1667, 0.1667, 0.161], ["Ga", 0.3333, 0.5, 0.161], ["Ga", 0.5, 0.8333, 0.161], ["Ga", 0.5, 0.3333, 0.161], ["Ga", 0.6667, 0.6667, 0.161], ["Ga", 0.8333, 1.0, 0.161], ["Ga", 0.6667, 0.1667, 0.161], ["Ga", 0.8333, 0.5, 0.161], ["Ga", 0.0, 0.8333, 0.161], ["Ga", 1.0, 0.3333, 0.161], ["N", 0.0, 0.5, 0.1742], ["N", 0.1667, 0.8333, 0.1742], ["N", 0.0, 0.0, 0.1742], ["N", 0.1667, 0.3333, 0.1742], ["N", 0.3333, 0.6667, 0.1742], ["N", 0.3333, 0.1667, 0.1742], ["N", 0.5, 0.5, 0.1742], ["N", 0.6667, 0.8333, 0.1742], ["N", 0.5, 0.0, 0.1742], ["N", 0.6667, 0.3333, 0.1742], ["N", 0.8333, 0.6667, 0.1742], ["N", 0.8333, 0.1667, 0.1742], ["Ga", 0.0, 0.5, 0.2147], ["Ga", 0.1667, 0.8333, 0.2147], ["Ga", 0.0, 0.0, 0.2147], ["Ga", 0.1667, 0.3333, 0.2147], ["Ga", 0.3333, 0.6667, 0.2147], ["Ga", 0.3333, 0.1667, 0.2147], ["Ga", 0.5, 0.5, 0.2147], ["Ga", 0.6667, 0.8333, 0.2147], ["Ga", 0.5, 0.0, 0.2147], ["Ga", 0.6667, 0.3333, 0.2147], ["Ga", 0.8333, 0.6667, 0.2147], ["Ga", 0.8333, 0.1667, 0.2147], ["N", 0.1667, 0.6667, 0.2279], ["N", 0.3333, 1.0, 0.2279], ["N", 0.1667, 0.1667, 0.2279], ["N", 0.3333, 0.5, 0.2279], ["N", 0.5, 0.8333, 0.2279], ["N", 0.5, 0.3333, 0.2279], ["N", 0.6667, 0.6667, 0.2279], ["N", 0.8333, 1.0, 0.2279], ["N", 0.6667, 0.1667, 0.2279], ["N", 0.8333, 0.5, 0.2279], ["N", 0.0, 0.8333, 0.2279], ["N", 1.0, 0.3333, 0.2279], ["H", 0.3333, 1.0, 0.249], ["H", 0.1667, 0.1667, 0.249], ["H", 0.3333, 0.5, 0.249], ["H", 0.5, 0.8333, 0.249], ["H", 0.6667, 0.6667, 0.249], ["H", 0.6667, 0.1667, 0.249], ["H", 0.8333, 0.5, 0.249], ["H", 0.0, 0.8333, 0.249], ["H", 1.0, 0.3333, 0.249], ["O", 0.2753, 0.1507, 0.9585], ["O", 0.6007, 0.5875, 0.8715], ["Ga", 0.119, 0.8987, 0.7842], ["O", 0.0031, 0.5029, 0.9634], ["O", 0.8548, 0.3925, 0.911], ["O", 0.1367, 0.7833, 0.7587], ["O", 0.902, 0.5551, 0.6701], ["O", 0.9444, 0.7784, 0.7159], ["Ga", 0.9, 0.4836, 0.8764], ["O", 0.6752, 0.0558, 0.7248], ["O", 0.5589, 0.0212, 0.6216], ["Ga", 0.5157, 0.6079, 0.8413], ["Zn", 0.4991, 0.9536, 0.7443], ["Ga", 0.544, 0.4123, 0.7226], ["O", 0.3339, 0.5574, 0.8546], ["Ga", 0.0354, 0.6716, 0.6407], ["Ga", 0.0253, 0.062, 0.7467], ["O", 0.4406, 0.1465, 0.8351], ["Ga", 0.6219, 0.7036, 0.9382], ["O", 0.0911, 0.9251, 0.8204], ["O", 0.6685, 0.3427, 0.7338], ["O", 0.2313, 0.5584, 0.769], ["O", 0.4611, 0.6494, 0.9189], ["Ga", 0.4974, 0.6716, 0.733], ["O", 0.7216, 0.5752, 0.7706], ["O", 0.9999, 0.4987, 0.6176], ["Ga", 0.5362, 0.5008, 0.7816], ["Ga", 0.3273, 0.6157, 0.6514], ["Ga", 0.3658, 0.1514, 0.7547], ["O", 0.4401, 0.3426, 0.759], ["Ga", 0.1616, 0.6587, 0.9486], ["O", 0.5131, 0.5445, 0.9622], ["Ga", 0.7383, 0.9533, 0.7069], ["Ga", 0.5458, 0.1715, 0.6418], ["O", 0.6412, 0.3305, 0.6206], ["O", 0.1616, 0.6241, 0.6636], ["O", 0.931, 0.48, 0.7698], ["Zn", 0.2858, 0.9907, 0.9445], ["O", 0.4636, 0.0201, 0.9612], ["Ga", 0.1288, 0.8693, 0.7251], ["Ga", 0.4992, 0.0796, 0.8034], ["O", 0.6881, 0.8013, 0.7301], ["O", 0.9318, 0.3077, 0.8143], ["O", 0.7007, 0.5801, 0.715], ["O", 0.4542, 0.0899, 0.7325], ["O", 0.1373, 0.6473, 0.912], ["O", 0.8507, 0.1777, 0.6173], ["O", 0.8544, 0.6626, 0.6161], ["O", 0.2511, 0.888, 0.6991], ["Ga", 0.7855, 0.2388, 0.8386], ["O", 0.5441, 0.7519, 0.8193], ["O", 0.3589, 0.0396, 0.6519], ["O", 0.977, 0.9924, 0.9611], ["O", 0.3237, 0.0368, 0.7857], ["O", 0.3608, 0.6963, 0.6175], ["O", 0.6863, 0.8559, 0.9615], ["O", 0.6382, 0.0717, 0.8268], ["Ga", 0.9877, 0.1939, 0.8002], ["O", 0.9182, 0.6594, 0.8814], ["O", 0.3042, 0.6398, 0.9633], ["O", 0.2762, 0.7352, 0.8145], ["O", 0.7209, 0.8622, 0.619], ["Ga", 0.0052, 0.4834, 0.6876], ["Ga", 0.841, 0.4725, 0.9459], ["O", 0.8364, 0.8621, 0.8561], ["O", 0.1485, 0.3046, 0.7132], ["O", 0.0624, 0.5111, 0.8584], ["O", 0.9284, 0.053, 0.7155], ["Ga", 0.8043, 0.726, 0.7436], ["O", 0.4069, 0.7689, 0.7283], ["O", 0.5171, 0.9228, 0.7841], ["O", 0.1859, 0.0531, 0.7385], ["O", 0.847, 0.0018, 0.8048], ["Zn", 0.0682, 0.3394, 0.8495], ["Ga", 0.9736, 0.2174, 0.6961], ["Ga", 0.7852, 0.7232, 0.8809], ["Zn", 0.3957, 0.5129, 0.8902], ["O", 0.4129, 0.4938, 0.7206], ["O", 0.7835, 0.7715, 0.9172], ["Ga", 0.3414, 0.5062, 0.9453], ["Zn", 0.4004, 0.09, 0.6929], ["O", 0.4831, 0.4731, 0.6174], ["Ga", 0.1121, 0.7764, 0.8941], ["O", 0.7852, 0.0277, 0.6716], ["O", 0.4939, 0.6357, 0.7715], ["O", 0.2317, 0.8217, 0.8641], ["O", 0.1901, 0.3519, 0.9645], ["Ga", 0.0963, 0.5948, 0.7554], ["O", 0.4221, 0.2806, 0.6984], ["O", 0.0131, 0.988, 0.6181], ["O", 0.1786, 0.8152, 0.6182], ["O", 0.1644, 0.3493, 0.6146], ["O", 0.1212, 0.5968, 0.7166], ["O", 0.8465, 0.6397, 0.9589], ["O", 0.1303, 0.9194, 0.9154], ["Ga", 0.8735, 0.2235, 0.9065], ["O", 0.6838, 0.3268, 0.9607], ["O", 0.8892, 0.319, 0.7092], ["O", 0.6256, 0.2837, 0.7948], ["Ga", 0.8356, 0.0273, 0.9449], ["Ga", 0.7509, 0.4149, 0.7675], ["O", 0.203, 0.1909, 0.6616], ["Ga", 0.3851, 0.7049, 0.7908], ["O", 0.4232, 0.7857, 0.6705], ["Ga", 0.3055, 0.3296, 0.633], ["O", 0.7197, 0.0656, 0.9186], ["O", 0.8856, 0.2385, 0.8691], ["Ga", 0.8355, 0.661, 0.6872], ["O", 0.1597, 0.812, 0.9638], ["Ga", 0.6949, 0.2219, 0.7113], ["Ga", 0.7218, 0.0124, 0.6364], ["O", 0.5226, 0.4638, 0.8192], ["Ga", 0.1645, 0.214, 0.939], ["O", 0.6063, 0.187, 0.6775], ["Ga", 0.1768, 0.0259, 0.6423], ["O", 0.2892, 0.3678, 0.9164], ["Zn", 0.3616, 0.8666, 0.6385], ["O", 0.0829, 0.2185, 0.7682], ["O", 0.3059, 0.1752, 0.6155], ["O", 0.9531, 0.8878, 0.7656], ["Ga", 0.965, 0.9819, 0.8333], ["O", 0.0783, 0.179, 0.8326], ["Zn", 0.2652, 0.9754, 0.841], ["Ga", 0.2919, 0.3335, 0.6904], ["O", 0.9924, 0.1618, 0.9212], ["Zn", 0.2229, 0.4074, 0.747], ["Zn", 0.9632, 0.8288, 0.9403], ["Ga", 0.6602, 0.9334, 0.8098], ["Ga", 0.2861, 0.7425, 0.698], ["O", 0.0289, 0.8416, 0.6571], ["Zn", 0.6469, 0.1371, 0.9472], ["Ga", 0.0059, 0.3421, 0.6298], ["O", 0.7397, 0.3741, 0.8503], ["O", 0.8223, 0.1607, 0.9659], ["Zn", 0.6641, 0.5236, 0.6339], ["O", 0.0225, 0.342, 0.6666], ["Ga", 0.2336, 0.6628, 0.849], ["Ga", 0.8703, 0.8236, 0.6357], ["O", 0.3389, 0.4649, 0.6618], ["O", 0.7355, 0.6879, 0.6601], ["Ga", 0.5786, 0.3341, 0.8298]]}, "definitions": "The barrier for holes is the channel's valence edge less the insulator's, and that for electrons is the insulator's conduction edge less the channel's. By our own rule, the glass's valence edge passes over one filled level for every 20 anions, which in oxides usually puts it 0.2 to 0.7 eV under the highest, and with nitrogen can put it further. Its conduction edge passes over up to as many empty levels that are spread over fewer than ten atoms.", "run_times": ["r²SCAN and HSE06 on the channel's crystal (4 atoms): 11 s on 16 vCPUs (Intel Xeon).", "melt, quench and vibrations of the glass with PET-MAD, 6 runs (132 atoms): 1,485 to 2,927 s each on 4 vCPUs (AMD EPYC, Intel Xeon).", "r²SCAN relaxation of the glass in the DFT code, 6 runs (132 atoms): 307 to 552 s each on 16 vCPUs (Intel Xeon).", "levels of the glass in the DFT code, once with HSE06 and twice with dielectric-dependent PBE0, 6 runs (132 atoms): 483 to 1,425 s each on 16 vCPUs (AMD EPYC, Intel Xeon).", "melt and quench of the insulator on the channel with PET-MAD, 10 runs (309 atoms): 1,252 to 4,178 s each on 16 vCPUs (AMD EPYC, Intel Xeon).", "r²SCAN relaxation of the stack in the DFT code, 10 runs (399 atoms): 304 to 793 s each on 16 vCPUs (AMD EPYC, Intel Xeon)."]}